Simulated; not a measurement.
{"title": "On ScF₃(100) at its fivefold site, one Sc atom takes 1 PMe₃", "sort": "ligand addition", "process": "A model of a step in thermal atomic layer etching. Materials and reagents are varied systematically, so this pair needn't be a known or workable etch.", "surface": "ScF₃(100) at its fivefold site. The reacting atom is one of the top Sc atoms, chosen for its low coordination. It starts with 5 F as neighbours, of which no F is terminal.", "notation": "Each energy is that of its equation's right side less the left, so it's negative where energy is released. What isn't in square brackets is a gas. PMe₃ is trimethylphosphine.", "series": [{"series": "On fluorides and fluorinated surfaces, a metal atom takes 1 PMe₃", "what_changes": "the surface", "here": "ScF₃(100) at its fivefold site"}, {"series": "On ScF₃(100) at its fivefold site, one Sc atom takes 1 of a neutral base", "what_changes": "the ligand", "here": "PMe₃"}, {"series": "On ScF₃(100) at its fivefold site, one Sc atom takes one PMe₃ after another", "what_changes": "their number", "here": 1}], "method": {"slab": "The slab was cut from the crystal, at r²SCAN+rVV10's lattice, as a stoichiometric and nonpolar one whose ending the learned potential PET-MAD chose. Both its sides were relaxed in r²SCAN+rVV10 before its lowest atoms were held. For this record DFT relaxed all but the 35 held atoms of the slab's 120 (Sc₃₀F₉₀), in a periodic cell of 12.72 by 12.72 Å at 90° (1.62 nm²) that is 32.5 Å high.", "dft": "Plane-wave PAW DFT in our DFT code, with a cutoff of 570 eV (around which the plane waves fade out), the Γ point alone, Gaussian smearing of 0.02 eV and a dipole correction. Each gas is one molecule in a box, at the same cutoff. Structures were converged on r²SCAN+rVV10's own forces, to 0.03 eV/Å unless a doubt says otherwise, by our optimiser, in which a learned potential only chooses the next point. Each energy is then a single point with a search for lower electronic states, magnetic ones included. The values in HSE06-D3(BJ), rev-vdW-DF2, RPBE and ωB97M-V are such single points on r²SCAN+rVV10's structures, and not those methods' own minima or saddles. RPBE has no dispersion term, so can put a state that dispersion binds, as it does a large adsorbed molecule, far too high.", "search": "Each changed surface was searched with the potential PET-MAD-S 1.6, learned from r²SCAN without spin, with D3(BJ) added, in 144 to 528 relaxations from random starts, short hot dynamics, ligands placed anew and hops of anions. Only forms in which every ligand is whole and bonded to the reacting atom, and no other metal atom has moved by over 1.6 Å, were counted. Those counts include a deeper search, from new starts and with more moves of anions, for the surface without its Sc atom and 3 F. The vacancy was also searched without the limit on moves. More starts were then made from these states' forms and their relatives' (with other ligands, or more or fewer, on this slab or a like one), and most were first relaxed and ranked with a second learned potential. Such a start led DFT to the given form of [the surface without its Sc atom and 3 F] and [the surface without its Sc atom and 3 F, with its other metal atoms free to change sites]. This record's counts and times leave out that ranking, and the starts that weren't kept. Molecules' shapes and spins were searched with the learned potential OrbMol-v2. DFT relaxed the lowest one or few of each, and its own lowest is given. A lower form may exist.", "crystal": "The bulk crystal is ScF₃ in the space group Pm-3m, relaxed in r²SCAN+rVV10, with a 5×5×5 mesh of k-points."}, "known_errors": ["This sort of step hasn't been checked against measurements on surfaces.", "A search with twice the effort and another seed led DFT to a form of one of the changed surfaces over 0.1 eV lower in 11 of 46 repeated cases (by up to 1.33 eV). Those repeats were made without any deeper search. On halides, slabs with 1.5 to 2.1 times the atoms changed 12 cases' energies by 0.076 eV on average (2.1% of their mean size), and by at most 0.22. VASP, on the same structures and where it found the same total moments, changed 26 cases' energies by 0.035 eV on average (1.3% of their mean size), and by at most 0.18. A finer k-mesh changed 24 cases' energies by 0.007 eV on average (0.2% of their mean size), and by at most 0.08.", "With two or more ligands on the atom, one search alone can miss a far lower form. ", "Molecules and crystals passed our check of the changes between like cases, against measured or tabulated enthalpies, which include the vibrations that these energies lack. r²SCAN+rVV10's mean errors, with their shares of the enthalpies' mean size, were 0.17 eV (5%) for 19 sublimations of halides, 0.10 eV (9%) for 13 gaseous dimers and adducts, 0.31 eV (33%) for 9 gas reactions that each exchange two to four F for Cl (half of it from InF₃ alone) and 0.33 eV (35%) for 4 reactions that form gaseous acetylacetonates. In the first two groups its values mostly lie above the enthalpies. On r²SCAN+rVV10's structures the four shares were 4, 8, 50 and 52% in HSE06-D3(BJ); 11, 10, 39 and 46% in rev-vdW-DF2; 43, 42, 41 and 53% in RPBE; 4, 5, 35 and 24% in ωB97M-V.", "Energies are electronic ones, extrapolated to no smearing, with no zero-point, thermal or entropy terms and no spin–orbit coupling. They hold for this slab and coverage, and the slab's size wasn't varied for this case.", "These are differences between minima. No barrier was calculated, nor any decomposition of the ligands, and each gas is the one written molecule, though some would condense or form larger ones."], "doubts": ["Some of these results are doubtful; see the notes after them."], "values": [{"quantity": "energy to take up the last ligand", "definition": "[the starting surface] + PMe₃ → [the surface with 1 PMe₃ on its Sc atom]", "eV": {"r²SCAN+rVV10": -1.71, "HSE06-D3(BJ)": -1.78, "rev-vdW-DF2": -1.5, "RPBE": -0.74, "ωB97M-V": -1.67}, "agreement": "The 4 methods with dispersion agree on the sign, and span 0.28 eV, or 16% of r²SCAN+rVV10's value. RPBE, without dispersion, has the same sign as r²SCAN+rVV10."}, {"quantity": "energy for the atom to leave with its ligands", "definition": "[the surface with 1 PMe₃ on its Sc atom] → [the surface without its Sc atom and 3 F] + ScF₃(PMe₃)", "eV": {"r²SCAN+rVV10": 5.37, "HSE06-D3(BJ)": 5.92, "rev-vdW-DF2": 5.0, "RPBE": 4.24, "ωB97M-V": 5.46}, "agreement": "The 4 methods with dispersion agree on the sign, and span 0.92 eV, or 17% of r²SCAN+rVV10's value. RPBE, without dispersion, has the same sign as r²SCAN+rVV10."}, {"quantity": "energy for the atom to leave as its plain halide", "definition": "[the starting surface] → [the surface without its Sc atom and 3 F] + ScF₃", "eV": {"r²SCAN+rVV10": 5.04, "HSE06-D3(BJ)": 5.53, "rev-vdW-DF2": 4.78, "RPBE": 4.57, "ωB97M-V": 5.09}, "agreement": "The 4 methods with dispersion agree on the sign, and span 0.75 eV, or 15% of r²SCAN+rVV10's value. RPBE, without dispersion, has the same sign as r²SCAN+rVV10."}, {"quantity": "energy of the whole removal from this site", "definition": "[the starting surface] + PMe₃ → [the surface without its Sc atom and 3 F] + ScF₃(PMe₃)", "eV": {"r²SCAN+rVV10": 3.66, "HSE06-D3(BJ)": 4.14, "rev-vdW-DF2": 3.5, "RPBE": 3.5, "ωB97M-V": 3.79}, "agreement": "The 4 methods with dispersion agree on the sign, and span 0.64 eV, or 17% of r²SCAN+rVV10's value. RPBE, without dispersion, has the same sign as r²SCAN+rVV10."}, {"quantity": "energy of the vacancy's healing", "definition": "[the surface without its Sc atom and 3 F] → [the surface without its Sc atom and 3 F, with its other metal atoms free to change sites]", "eV": {"r²SCAN+rVV10": -0.47, "HSE06-D3(BJ)": -0.46, "rev-vdW-DF2": -0.44, "ωB97M-V": -0.5}}, {"quantity": "energy of the whole removal from the bulk crystal", "definition": "[one Sc atom's share of the bulk crystal] + PMe₃ → ScF₃(PMe₃)", "eV": {"r²SCAN+rVV10": 2.39, "HSE06-D3(BJ)": 2.31, "rev-vdW-DF2": 1.99, "RPBE": 1.41, "ωB97M-V": 2.49}, "agreement": "The 4 methods with dispersion agree on the sign, and span 0.50 eV, or 21% of r²SCAN+rVV10's value. RPBE, without dispersion, has the same sign as r²SCAN+rVV10."}], "notes": ["The energies of leaving and removal are to the vacancy at the atom's own site. Adding the energy of healing gives them once its neighbours have moved. The healed form includes a wider rearrangement of the slab."], "states": {"about": "All of these are r²SCAN+rVV10's, unless a key names another method. An atom's number is its place in the cell, and a bonded neighbour is any atom within about 1.3 times the sum of the covalent radii. A slab's gap and edges are those of the whole thin slab at its k-points, surface states and underside included, so they aren't the material's own. Where a molecule has no bound empty level, its LUMO is a state of its box. The dipole is the whole cell's, and is positive where its positive end is on top. Numbers differ from state to state. Positions are those of the reacting atom, its ligands and their bonded neighbours, or of the atoms around a vacancy, with the vacuum along +z.", "each": [{"state": "the starting surface", "formula": "Sc₃₀F₉₀", "bonded_neighbours_Å": {"Sc23": "F70 1.92, F97 1.98, F98 1.99, F99 1.99, F92 1.99"}, "bonds_that_tie_it_to_the_surface_Å": {"Sc23": [1.92, 1.98, 1.99, 1.99, 1.99]}, "bader_charges_e": {"Sc23": 2.27}, "gap_eV": {"r²SCAN+rVV10": 5.96, "HSE06-D3(BJ)": 7.66}, "band_edges_from_the_vacuum_eV": {"r²SCAN+rVV10": {"highest_filled": -10.08, "lowest_empty": -4.12}, "HSE06-D3(BJ)": {"highest_filled": -11.18, "lowest_empty": -3.52}}, "dipole_e_Å": 0.01, "positions_Å": "Sc23 8.91 1.27 15.91; F70 8.82 1.41 13.99; F92 10.78 0.63 16.08; F97 9.55 3.12 16.28; F98 7.06 1.87 16.30; F99 8.31 -0.61 16.11"}, {"state": "the surface with 1 PMe₃ on its Sc atom", "formula": "Sc₃₀PC₃H₉F₉₀", "other_starts_relaxed_by_dft_lie_higher_by_eV": [0.0], "bonded_neighbours_Å": {"Sc23": "F99 2.02, F92 2.02, F98 2.02, F70 2.02, F97 2.02, P121 2.76"}, "bonds_that_tie_it_to_the_surface_Å": {"Sc23": [2.02, 2.02, 2.02, 2.02, 2.02]}, "ligands'_bonds_to_metal_atoms_Å": ["PMe₃: P121–Sc23 2.76"], "rise_from_its_starting_place_Å": 0.12, "bader_charges_e": {"Sc23": 2.22, "P121": 1.62, "sum over the ligands": 0.17}, "gap_eV": {"r²SCAN+rVV10": 3.57, "HSE06-D3(BJ)": 4.77}, "band_edges_from_the_vacuum_eV": {"r²SCAN+rVV10": {"highest_filled": -6.89, "lowest_empty": -3.32}, "HSE06-D3(BJ)": {"highest_filled": -7.48, "lowest_empty": -2.71}}, "dipole_e_Å": 0.72, "positions_Å": "Sc23 8.92 1.23 16.02; F70 8.83 1.41 14.02; F92 10.83 0.59 15.92; F97 9.56 3.13 16.24; F98 7.02 1.86 16.24; F99 8.29 -0.69 15.93; P121 9.11 0.90 18.76; C122 10.09 2.20 19.56; C123 7.49 0.95 19.59; C124 9.84 -0.64 19.40; H125 9.72 3.19 19.29; H126 11.13 2.11 19.21; H127 10.08 2.08 20.64; H128 6.90 0.09 19.27; H129 6.94 1.86 19.33; H130 7.62 0.91 20.68; H131 10.87 -0.73 19.04; H132 9.25 -1.49 19.08; H133 9.86 -0.60 20.50"}, {"state": "PMe₃", "formula": "PC₃H₉", "bader_charges_e": {"P1": 1.6}}, {"state": "the surface without its Sc atom and 3 F", "formula": "Sc₂₉F₈₇", "other_starts_relaxed_by_dft_lie_higher_by_eV": [0.4, 0.5, 0.62, 0.79], "bonded_neighbours_Å": {"Sc13": "F39 1.91, F69 2.00, F68 2.00, F70 2.00, F61 2.01", "Sc25": "F100 1.99, F109 2.03, F77 2.04, F90 2.04, F99 2.08, F101 2.21", "Sc23": "F97 2.00, F108 2.01, F95 2.02, F71 2.03, F92 2.11, F96 2.16", "Sc24": "F74 1.98, F98 2.00, F94 2.00, F108 2.13, F97 2.13, F99 2.14", "Sc28": "F86 2.00, F105 2.01, F106 2.03, F89 2.04, F109 2.11, F100 2.14", "F95": "Sc23 2.02, Sc22 2.11", "F90": "Sc25 2.04, Sc29 2.09"}, "gap_eV": {"r²SCAN+rVV10": 5.6, "HSE06-D3(BJ)": 7.32}, "dipole_e_Å": 0.18, "positions_Å": "Sc13 8.92 1.25 11.89; Sc23 7.74 -3.77 15.88; Sc24 6.18 -6.68 15.83; Sc25 3.96 2.60 15.89; Sc28 1.01 4.07 15.81; F90 2.55 1.25 15.30; F95 9.05 -5.18 15.27"}, {"state": "ScF₃(PMe₃)", "formula": "ScPC₃H₉F₃", "bonded_neighbours_Å": {"Sc1": "F3 1.86, F4 1.86, F2 1.87, P5 2.72"}, "bader_charges_e": {"Sc1": 2.08, "F2": -0.75, "F3": -0.75, "F4": -0.75, "P5": 1.64}, "homo_lumo_gap_eV": {"r²SCAN+rVV10": 5.97, "HSE06-D3(BJ)": 6.96}, "positions_Å": "Sc1 7.49 9.93 10.45; F2 5.74 9.39 10.14; F3 8.38 9.24 11.94; F4 8.02 11.60 9.80; P5 8.50 8.34 8.50; C6 8.03 8.88 6.83; C7 7.88 6.63 8.60; C8 10.31 8.14 8.40; H9 6.94 8.93 6.76; H10 8.41 8.19 6.07; H11 8.43 9.87 6.64; H12 8.23 6.03 7.76; H13 6.79 6.65 8.60; H14 8.21 6.18 9.54; H15 10.68 7.74 9.34; H16 10.59 7.46 7.59; H17 10.78 9.11 8.23"}, {"state": "ScF₃", "formula": "ScF₃", "bonded_neighbours_Å": {"Sc1": "F3 1.84, F4 1.84, F2 1.84"}, "bader_charges_e": {"Sc1": 2.16, "F4": -0.72}}, {"state": "the surface without its Sc atom and 3 F, with its other metal atoms free to change sites", "formula": "Sc₂₉F₈₇", "other_starts_relaxed_by_dft_lie_higher_by_eV": [0.77, 0.79, 0.99, 1.0, 1.0, 1.1, 1.26], "bonded_neighbours_Å": {"Sc29": "F69 1.92, F96 1.96, F97 2.02, F91 2.02, F95 2.12", "F95": "Sc22 2.11, Sc29 2.12", "F69": "Sc29 1.92, Sc13 2.10", "F97": "Sc29 2.02, Sc23 2.17", "F96": "Sc29 1.96, Sc25 2.12", "F91": "Sc29 2.02, Sc26 2.12", "Sc26": "F81 1.95, F103 2.03, F104 2.04, F98 2.08, F109 2.09, F91 2.12", "Sc21": "F63 1.96, F105 2.04, F93 2.07, F107 2.10, F108 2.10, F92 2.10"}, "gap_eV": {"r²SCAN+rVV10": 5.53, "HSE06-D3(BJ)": 7.13}, "dipole_e_Å": 1.14}]}, "notes_on_the_results": {"doubts": ["In the surface without its Sc atom and 3 F, 3 atoms that lay over 6 Å from the site have moved by over 0.9 Å, so its energy includes a wider rearrangement, and may depend on the cell.", "Against the bulk crystal the vacancy costs 1.28 eV in r²SCAN+rVV10 but 1.83 in HSE06-D3(BJ), so its form may be peculiar to the former."]}, "run_times": ["r²SCAN+rVV10 relaxation in our DFT code, with the learned potential PET-MAD choosing the steps, 17 runs (116 to 133 atoms): 44 to 408 s each on 16 vCPUs (AMD EPYC, AMD EPYC 9755, Intel Xeon).", "r²SCAN+rVV10 single point in our DFT code, with a search for lower electronic states, 17 runs (116 to 133 atoms): 87 to 249 s each on 16 vCPUs (AMD EPYC, AMD EPYC 9755, Intel Xeon).", "search for low forms with the learned potential PET-MAD and D3(BJ), 3 runs (116 to 133 atoms): 1,313 to 2,608 s each on 16 vCPUs (AMD EPYC, Intel Xeon).", "search for low forms with the learned potential PET-MAD and D3(BJ), 3 runs (116 to 120 atoms): 1,536 to 3,007 s each on 32 vCPUs (AMD EPYC).", "rev-vdW-DF2 single point in our DFT code, with a search for lower electronic states, 4 runs (116 to 133 atoms): 55 to 141 s each on 16 vCPUs (AMD EPYC, AMD EPYC 9755, Intel Xeon).", "RPBE single point in our DFT code, with a search for lower electronic states, 4 runs (116 to 133 atoms): 38 to 95 s each on 16 vCPUs (AMD EPYC, AMD EPYC 9755).", "HSE06-D3(BJ) single point in our DFT code, with a search for lower electronic states, 3 runs (116 to 120 atoms): 18 to 24 s each on one H100.", "ωB97M-V single point in our DFT code, with a search for lower electronic states (120 atoms): 54 s on one H200.", "HSE06-D3(BJ) single point in our DFT code, with a search for lower electronic states (133 atoms): 1,081 s on 16 vCPUs (Intel Xeon).", "a run of our DFT code that needed more memory (133 atoms): 670 s on 16 vCPUs (AMD EPYC).", "ωB97M-V single point in our DFT code, with a search for lower electronic states (133 atoms): 1,735 s on 32 vCPUs (AMD EPYC 9755).", "search for a molecule's low forms with the learned potential OrbMol-v2, 3 runs (4 to 17 atoms): 13 to 25 s each on 8 vCPUs (AMD EPYC, Intel Xeon).", "r²SCAN+rVV10 relaxation of a molecule in our DFT code, with the learned potential OrbMol-v2 choosing the steps, 3 runs (4 to 17 atoms): 16 to 83 s each on 16 vCPUs (AMD EPYC, Intel Xeon).", "r²SCAN+rVV10 single point of a molecule in our DFT code, with a search for lower electronic states, 2 runs (4 to 13 atoms): 37 to 38 s each on 8 vCPUs (AMD EPYC).", "rev-vdW-DF2 single point of a molecule in our DFT code, with a search for lower electronic states, 2 runs (4 to 13 atoms): 20 to 22 s each on 8 vCPUs (AMD EPYC).", "RPBE single point of a molecule in our DFT code, with a search for lower electronic states, 2 runs (4 to 13 atoms): 9 to 13 s each on 8 vCPUs (AMD EPYC).", "HSE06-D3(BJ) single point of a molecule in our DFT code, with a search for lower electronic states, 2 runs (4 to 13 atoms): 24 to 32 s each on 8 vCPUs (AMD EPYC).", "ωB97M-V single point of a molecule in our DFT code, with a search for lower electronic states, 2 runs (4 to 13 atoms): 60 to 83 s each on 8 vCPUs (AMD EPYC).", "ωB97M-V single point in our DFT code, with a search for lower electronic states, 2 runs (116 atoms): 52 to 58 s each on one H100.", "r²SCAN+rVV10 single point of a molecule in our DFT code, with a search for lower electronic states (17 atoms): 49 s on 16 vCPUs (AMD EPYC).", "rev-vdW-DF2 single point of a molecule in our DFT code, with a search for lower electronic states (17 atoms): 35 s on 16 vCPUs (Intel Xeon).", "RPBE single point of a molecule in our DFT code, with a search for lower electronic states (17 atoms): 20 s on 16 vCPUs (Intel Xeon).", "HSE06-D3(BJ) single point of a molecule in our DFT code, with a search for lower electronic states (17 atoms): 53 s on 16 vCPUs (Intel Xeon).", "ωB97M-V single point of a molecule in our DFT code, with a search for lower electronic states (17 atoms): 101 s on 16 vCPUs (AMD EPYC).", "r²SCAN+rVV10 single point of the bulk crystal in our DFT code, with a search for lower electronic states (4 atoms): 5 s on 16 vCPUs (AMD EPYC).", "rev-vdW-DF2 single point of the bulk crystal in our DFT code, with a search for lower electronic states (4 atoms): 4 s on 16 vCPUs (AMD EPYC).", "RPBE single point of the bulk crystal in our DFT code, with a search for lower electronic states (4 atoms): 5 s on 16 vCPUs (AMD EPYC).", "HSE06-D3(BJ) single point of the bulk crystal in our DFT code, with a search for lower electronic states (4 atoms): 13 s on one H200.", "ωB97M-V single point of the bulk crystal in our DFT code, with a search for lower electronic states (4 atoms): 16 s on one H200."]}